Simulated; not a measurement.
{"formula": "Cs5HAt4", "space_group": "I4", "property": "relaxed structure and formation energy", "method": {"name": "r²SCAN+rVV10", "program": "our DFT code", "known_error": "On compounds with a large volume per atom in our tests, it missed measured formation enthalpies by 0.06 eV per atom and volumes by 1.7% on average."}, "notes": ["A learned potential took the relaxation's first steps, and DFT finished it. No distortion of lower symmetry was looked for, except any that an order of spins or orbitals brings, so the crystal may be unstable against one.", "The values with spin–orbit coupling rest on a further run, with no atom moved. All the others leave it out. In our tests on six compounds, our DFT code and VASP differed by 0.01 eV per atom on average in the coupling's effect on the formation energy.", "The hull is built from a list of measured and predicted phases of these elements, in the same method. Most of those were relaxed by a learned potential and then loosely by DFT, which in a few left the potential's cell as it was.", "A label such as Cs1 counts that element's sites, in the structure's order.", "The formation energy is relative to bcc Cs, H₂ molecules and solid At₂ (a calculated form, as the solid has never been made).", "Our list of phases has no other structure of this formula, so none was compared.", "Nearly all the compounds of At from which the hull is built are copies of like elements' compounds, so a missing competing phase is likelier than usual.", "Spin–orbit coupling, left out unless a result names it, is strong in At. In our r²SCAN tests it raised four astatides' formation energies by 0.2 eV per At atom, lowered KAtF₄'s by as much, and narrowed the astatides' gaps by up to 0.9 eV.", "Astatine has no stable isotope, so this crystal is radioactive.", "The gap in r²SCAN+rVV10 is typically 20 to 30% too narrow, by our tests."], "structure": {"cell": {"a": 11.887, "c": 7.73}, "sites": [["Cs", "2a", 0, 0, 0], ["Cs", "8c", 0.0926, 0.2641, 0.4431], ["H", "2a", 0, 0, 0.405], ["At", "8c", 0.0847, 0.3062, 0.9412]], "relaxed_in": "r²SCAN+rVV10", "before_relaxation": {"source": "a guess, made by putting other elements into another crystal's structure, with its cell estimated from like compounds, by learned potentials and a fit to DFT's volumes", "space_group": "I4", "cell": {"a": 11.998, "c": 7.796}, "sites": [["Cs", "2a", 0, 0, 0], ["Cs", "8c", 0.0949, 0.2567, 0.4417], ["H", "2a", 0, 0, 0.3918], ["At", "8c", 0.0744, 0.313, 0.9413]]}}, "values": {"formation_energy_eV_per_atom": -1.284, "energy_above_hull_meV_per_atom": 67, "band_gap_eV": 3.08, "gap_is_direct": false, "least_direct_gap_eV": 3.24, "density_g_per_cm3": 4.58, "volume_Å3_per_atom": 54.61, "magnetic_order": "none", "formation_energy_with_spin_orbit_eV_per_atom": -1.198, "band_gap_with_spin_orbit_eV": 3.05, "least_direct_gap_with_spin_orbit_eV": 3.19, "dimensions_of_bonding": 3, "is_polar": true, "nearest_neighbours_Å": {"Cs–H": 3.13, "Cs–At": 3.8}, "neighbours": {"Cs1": "1 H at 3.13 Å and 4 At at 3.80 Å [CsHAt₄ square pyramid]", "Cs2": "1 H at 3.34 Å and 5 At at 3.85 to 4.00 Å [CsHAt₅ octahedron, uneven bonds, angles 80 to 102°]", "H": "5 Cs (1 at 3.13 and 4 at 3.34 Å)", "At": "6 Cs at 3.80 to 4.00 Å"}, "lowest_mixture_of_other_formulas": [{"formula": "CsAt", "space_group": "Pm-3m", "share_of_atoms": 0.8, "formation_energy_eV_per_atom": -1.614, "structure_is_by_analogy": true}, {"formula": "CsH", "space_group": "Pm-3m", "share_of_atoms": 0.2, "formation_energy_eV_per_atom": -0.3, "structure_is_from": "the Materials Project"}], "energy_above_that_mixture_meV_per_atom": 67}, "notes_on_the_results": {"notes": ["The CsH in the mixture lies 7 meV per atom below a measured form, which is in space group Fm-3m (COD 9008622).", "The relaxed crystal is itself among the listed phases, one built by analogy with a form of Cs₅HI₄.", "No moments survive from a start with parallel spins.", "The band gap is indirect, from the zone-boundary point k = (0.5, 0.5, 0.5) to Γ. The least direct gap lies at Γ. Here k is in the reciprocal axes of the conventional cell."]}, "run_times": {"relaxation_and_ground_state": ["The learned potential PET-MAD, first guess at the structure, which DFT may not use (10 atoms): 14 s on 4 vCPUs (AMD EPYC).", "Our DFT code, r²SCAN+rVV10 single point, 2 runs (10 atoms, 3×3×3 k-mesh): 49 s and 3.0 min (spin-polarised) on 4 vCPUs (Intel Xeon).", "Our DFT code, r²SCAN+rVV10 relaxation, 2 runs (10 atoms): 55 s (96 k-points, 2 steps) and 6.2 min (3×3×3 k-mesh, 18 steps) on 16 vCPUs (Intel Xeon).", "Our DFT code, r²SCAN+rVV10 single point with band energies, 2 runs (10 atoms, 3×3×3 k-mesh): 37 s (bands at 26 k-points) and 1.9 min (bands at 23 k-points) on 16 vCPUs (Intel Xeon).", "Our DFT code, r²SCAN+rVV10+SOC single point with band energies (10 atoms, 3×3×3 k-mesh, bands at 10 k-points): 76 s on 16 vCPUs (Intel Xeon).", "Together these used 3.2 vCPU-hours."]}}